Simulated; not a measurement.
{"series": "added X (11.8 per nm², or 3/4 for each (1×1) cell of the unreconstructed face), on bare Ir(111)", "what_changes": "the halogen X", "about": "These values are gathered from the members' own records, and the series may have further members that aren't given here. A pair of members is compared in the methods that have both. The methods disagree on it if two put it in opposite orders, each by more than any stated margin, and it's otherwise too close to tell if one is within that margin. Signs are counted likewise. A percentage is null where the mean size is within the margin. Agreement between methods doesn't show that they're right.", "quantities": [{"quantity": "the mean energy of 1/2 X₂(g) → X(surface), in eV", "methods_and_checks": ["r²SCAN+rVV10, on the lowest structures that a search on learned potentials and DFT's relaxations found. A mean or a change counts from the starting surface. RPBE and rev-vdW-DF2 are single points on the r²SCAN+rVV10 structures and lattice, and of those only rev-vdW-DF2 has dispersion. The cell keeps the untreated lattice, so a modified layer can be strained. Energies have no zero-point, thermal or spin–orbit terms, and none is a barrier. Against measurements, r²SCAN+rVV10 overbound atoms on metals by a mean 12% of their bonds (28% for halogens), where RPBE erred by 5%, and its shifts of levels were off by 38%. Both missed our marks."], "members": [{"member": "F", "note": "The added atoms lie on the surface, and break none of its back bonds.", "r²SCAN+rVV10": -2.62, "RPBE": -2.05, "rev-vdW-DF2": -2.4}, {"member": "Cl", "note": "Back bonds broken in the cell: 9. Added atoms that lie beneath a neighbour: 1. Atoms other than H, N, O, S and halogens that lie over 1.2 Å from the starting places that they best match: 1 Ir (up to 5.2 Å; 1 lifted by over 1.5 Å, and at most 2.6). New bonds among the surface's own atoms: 1 Ir–Ir.", "r²SCAN+rVV10": -1.5, "RPBE": -0.8, "rev-vdW-DF2": -1.3}, {"member": "Br", "note": "Back bonds broken in the cell: 9. Added atoms that lie beneath a neighbour: 3. Atoms other than H, N, O, S and halogens that lie over 1.2 Å from the starting places that they best match: 1 Ir (up to 5.5 Å; 1 lifted by over 1.5 Å, and at most 3.8).", "r²SCAN+rVV10": -1.29, "RPBE": -0.59, "rev-vdW-DF2": -1.09}, {"member": "I", "note": "Back bonds broken in the cell: 9. Added atoms that lie beneath a neighbour: 3. Atoms other than H, N, O, S and halogens that lie over 1.2 Å from the starting places that they best match: 1 Ir (up to 5.3 Å; 1 lifted by over 1.5 Å, and at most 4.0). Of the added I, two lie only 3.24 Å apart, against 2.67 in I₂(g). That is beyond our limit for a bond, and they may be partly bonded or only crowded.", "r²SCAN+rVV10": -1.08, "RPBE": -0.34, "rev-vdW-DF2": -0.92}], "agreement": {"margin": 0.03, "all methods": {"on_each_member's_sign": {"agree": 4, "disagree": 0}, "on_each_pair's_order": {"agree": 6, "disagree": 0}}, "RPBE against r²SCAN+rVV10": {"on_each_member's_sign": {"agree": 4, "disagree": 0}, "on_each_pair's_order": {"agree": 6, "disagree": 0}, "mean_difference": 0.678, "mean_absolute_difference_as_percent_of_the_mean_size": 41.8, "mean_absolute_difference_in_changes_between_members_as_percent_of_their_mean_size": 10.6}, "rev-vdW-DF2 against r²SCAN+rVV10": {"on_each_member's_sign": {"agree": 4, "disagree": 0}, "on_each_pair's_order": {"agree": 6, "disagree": 0}, "mean_difference": 0.195, "mean_absolute_difference_as_percent_of_the_mean_size": 12.0, "mean_absolute_difference_in_changes_between_members_as_percent_of_their_mean_size": 3.7}}}, {"quantity": "the change of the work function, in eV", "methods_and_checks": [{"for": ["F"], "about": "r²SCAN+rVV10, on the lowest structures that a search on learned potentials and DFT's relaxations found. A mean or a change counts from the starting surface. RPBE and rev-vdW-DF2 are single points on the r²SCAN+rVV10 structures and lattice, and of those only rev-vdW-DF2 has dispersion. The cell keeps the untreated lattice, so a modified layer can be strained. Energies have no zero-point, thermal or spin–orbit terms, and none is a barrier. Against measurements, r²SCAN+rVV10 overbound atoms on metals by a mean 12% of their bonds (28% for halogens), where RPBE erred by 5%, and its shifts of levels were off by 38%. Both missed our marks."}, {"for": ["Cl", "Br", "I"], "about": "r²SCAN+rVV10, on the lowest structures that a search on learned potentials and DFT's relaxations found. A mean or a change counts from the starting surface. RPBE and rev-vdW-DF2 are single points on the r²SCAN+rVV10 structures and lattice, and of those only rev-vdW-DF2 has dispersion. The cell keeps the untreated lattice, so a modified layer can be strained. Energies have no zero-point, thermal or spin–orbit terms, and none is a barrier. Against measurements, r²SCAN+rVV10 overbound atoms on metals by a mean 12% of their bonds (28% for halogens), where RPBE erred by 5%, and its shifts of levels were off by 38%. Both missed our marks. A rebuilt layer's shift of levels depends on the structure that its search ended in, which all the methods share. In 76 such layers a second search moved it by a mean 22% (0.24 eV) in r²SCAN+rVV10, and by up to 2 eV, with a change of sign. It moved 78 plain overlayers' shifts by a mean 4%, and seven of those by 0.05 to 0.5 eV."}], "members": [{"member": "F", "r²SCAN+rVV10": 2.72, "RPBE": 2.49, "rev-vdW-DF2": 2.46}, {"member": "Cl", "r²SCAN+rVV10": 1.05, "RPBE": 0.99, "rev-vdW-DF2": 0.83}, {"member": "Br", "r²SCAN+rVV10": 0.74, "RPBE": 0.66, "rev-vdW-DF2": 0.48}, {"member": "I", "r²SCAN+rVV10": 0.68, "RPBE": 0.61, "rev-vdW-DF2": 0.41}], "agreement": {"margin": 0.03, "all methods": {"on_each_member's_sign": {"agree": 4, "disagree": 0}, "on_each_pair's_order": {"agree": 6, "disagree": 0}}, "RPBE against r²SCAN+rVV10": {"on_each_member's_sign": {"agree": 4, "disagree": 0}, "on_each_pair's_order": {"agree": 6, "disagree": 0}, "mean_difference": -0.11, "mean_absolute_difference_as_percent_of_the_mean_size": 8.5, "mean_absolute_difference_in_changes_between_members_as_percent_of_their_mean_size": 8.1}, "rev-vdW-DF2 against r²SCAN+rVV10": {"on_each_member's_sign": {"agree": 4, "disagree": 0}, "on_each_pair's_order": {"agree": 6, "disagree": 0}, "mean_difference": -0.253, "mean_absolute_difference_as_percent_of_the_mean_size": 19.5, "mean_absolute_difference_in_changes_between_members_as_percent_of_their_mean_size": 2.3}}}, {"quantity": "the energy to take off IrX₂(g), in eV", "methods_and_checks": ["r²SCAN+rVV10. Each value is one local removal from the lowest structure that a search found, with ligands from within 5 Å. What stays behind was only relaxed, so a value is an upper bound, and can jump by several eV between members with the atom that was within reach and how well its hole heals. All the methods share those structures, so their agreement doesn't make such a jump a trend in etching. None has been checked against a measurement. RPBE and rev-vdW-DF2 are single points on the r²SCAN+rVV10 structures and lattice, and of those only rev-vdW-DF2 has dispersion. The cell keeps the untreated lattice, so a modified layer can be strained. Energies have no zero-point, thermal or spin–orbit terms, and none is a barrier."], "members": [{"member": "Cl", "note": "Bonds cut: 1 Ir–Ir and 3 Ir–Cl. It had 2 of its 2 ligands already.", "r²SCAN+rVV10": 3.07, "RPBE": 1.59, "rev-vdW-DF2": 3.24}, {"member": "Br", "note": "Bonds cut: 3 Ir–Br. It had 2 of its 2 ligands already.", "r²SCAN+rVV10": 3.27, "RPBE": 2.21, "rev-vdW-DF2": 3.33}], "agreement": {"margin": 0.03, "all methods": {"on_each_member's_sign": {"agree": 2, "disagree": 0}, "on_each_pair's_order": {"agree": 1, "disagree": 0}}, "RPBE against r²SCAN+rVV10": {"on_each_member's_sign": {"agree": 2, "disagree": 0}, "on_each_pair's_order": {"agree": 1, "disagree": 0}, "mean_difference": -1.27, "mean_absolute_difference_as_percent_of_the_mean_size": 40.1, "mean_absolute_difference_in_changes_between_members_as_percent_of_their_mean_size": 210.0}, "rev-vdW-DF2 against r²SCAN+rVV10": {"on_each_member's_sign": {"agree": 2, "disagree": 0}, "on_each_pair's_order": {"agree": 1, "disagree": 0}, "mean_difference": 0.115, "mean_absolute_difference_as_percent_of_the_mean_size": 3.6, "mean_absolute_difference_in_changes_between_members_as_percent_of_their_mean_size": 55.0}}}, {"quantity": "the energy to take off IrX₃(g), in eV", "methods_and_checks": ["r²SCAN+rVV10. Each value is one local removal from the lowest structure that a search found, with ligands from within 5 Å. What stays behind was only relaxed, so a value is an upper bound, and can jump by several eV between members with the atom that was within reach and how well its hole heals. All the methods share those structures, so their agreement doesn't make such a jump a trend in etching. None has been checked against a measurement. RPBE and rev-vdW-DF2 are single points on the r²SCAN+rVV10 structures and lattice, and of those only rev-vdW-DF2 has dispersion. The cell keeps the untreated lattice, so a modified layer can be strained. Energies have no zero-point, thermal or spin–orbit terms, and none is a barrier."], "members": [{"member": "Cl", "note": "Bonds cut: 1 Ir–Ir and 3 Ir–Cl. It had 3 of its 3 ligands already.", "r²SCAN+rVV10": 2.98, "RPBE": 0.81, "rev-vdW-DF2": 2.88}, {"member": "Br", "note": "Bonds cut: 3 Ir–Br. It had 3 of its 3 ligands already.", "r²SCAN+rVV10": 3.32, "RPBE": 1.4, "rev-vdW-DF2": 3.06}, {"member": "I", "note": "Bonds cut: 3 Ir–I. It had 3 of its 3 ligands already.", "r²SCAN+rVV10": 3.24, "RPBE": 1.49, "rev-vdW-DF2": 3.07}], "agreement": {"margin": 0.03, "all methods": {"on_each_member's_sign": {"agree": 3, "disagree": 0}, "on_each_pair's_order": {"agree": 2, "disagree": 1}}, "RPBE against r²SCAN+rVV10": {"on_each_member's_sign": {"agree": 3, "disagree": 0}, "on_each_pair's_order": {"agree": 2, "disagree": 1}, "mean_difference": -1.95, "mean_absolute_difference_as_percent_of_the_mean_size": 61.2, "mean_absolute_difference_in_changes_between_members_as_percent_of_their_mean_size": 123.5}, "rev-vdW-DF2 against r²SCAN+rVV10": {"on_each_member's_sign": {"agree": 3, "disagree": 0}, "on_each_pair's_order": {"agree": 2, "disagree": 0, "too_close_to_tell": 1}, "mean_difference": -0.177, "mean_absolute_difference_as_percent_of_the_mean_size": 5.6, "mean_absolute_difference_in_changes_between_members_as_percent_of_their_mean_size": 47.1}}}]}